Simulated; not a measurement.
{"formula": "SnGe3", "space_group": "P-4m2", "property": "phonon spectrum", "method": {"name": "harmonic phonons by finite displacements in r²SCAN", "program": "The DFT code for the forces and phonopy 4.13 for the interpolation, with our own scripts for the force constants and sums", "known_error": "In our tests on crystals that r²SCAN makes metals without moments, the entropy at 298 K was typically 2% from the measured one and at worst 13% too low (13 crystals), the highest optical frequency at Γ, without any longitudinal shift, typically 4% and at worst 14% (14), and the zone's boundary wasn't tested."}, "notes": ["The force constants are from frozen waves at 8 distinct wavevectors, on a superlattice that is at least 11 Å across.", "The electrons are smeared by 0.15 eV, which weakens any anomaly that comes from the Fermi surface.", "The sums over the modes are given whether or not the crystal survives to each temperature, and leave out anharmonicity, thermal expansion and the electrons' part.", "The k-points can move a metal's low modes far: in our tests a denser mesh raised one by half in one metal, and made a large imaginary one real in another.", "An instability that the Fermi surface causes between the calculated wavevectors could be missed, as could a weak one to a uniform strain.", "The Debye temperature is that of a Debye spectrum with the same mean frequency, and can lie far from the usual one, which rests on the sound waves.", "The dispersion's lines are in the reciprocal axes of the conventional cell, and run from Γ up to the wave that doubles the primitive cell. A point with * is interpolated, which is least sure for the lowest branches, and can make a real mode imaginary.", "The values leave out spin–orbit coupling.", "The remaining notes are on the crystal's structure and ground state.", "r²SCAN puts grey tin, the reference for Sn, about 0.1 eV per atom too far below white tin, the metal (against the real difference in Mehl et al., arXiv:2010.07168). So a metal's formation energy can be about 0.1 eV too high for each Sn atom, as our fit to measured intermetallics also finds, with a wide scatter. That changes its energy above the hull only where elemental Sn is a competing phase."], "caution": "Some of these results are doubtful; see the notes after them.", "structure": {"cell": {"a": 4.17, "c": 5.929}, "sites": [["Sn", "1a", 0, 0, 0], ["Ge", "1c", 0.5, 0.5, 0.5], ["Ge", "2g", 0, 0.5, 0.2675]], "relaxed_in": "r²SCAN", "starting_structure": "an ordered model of a disordered alloy, made by putting other elements into a structure from the Materials Project or the Crystallography Open Database and relaxing it with the learned potential PET-OMat"}, "values": {"has_imaginary_modes": false, "highest_frequency_cm-1": 267, "optical_frequencies_at_gamma_cm-1": [67, 67, 198, 219, 235, 235, 260, 260, 263], "frequencies_at_zone_boundary_cm-1": {"R": [49, 53, 55, 57, 180, 196, 211, 219, 242, 251, 256, 258], "Z": [55, 55, 68, 68, 112, 128, 234, 234, 246, 250, 250, 267], "X": [59, 71, 90, 91, 139, 150, 208, 221, 236, 247, 252, 259], "M": [61, 67, 67, 76, 201, 201, 209, 227, 237, 238, 241, 241], "A": [84, 94, 94, 101, 174, 174, 181, 196, 241, 241, 242, 244]}, "dispersion_cm-1": {"(ζ, 0, 0)": {"ζ = 0": [0, 0, 0, 67, 67, 198, 219, 235, 235, 260, 260, 263], "ζ = 1/8*": [22, 27, 45, 68, 78, 192, 211, 234, 239, 258, 260, 260], "ζ = 1/4*": [41, 54, 71, 82, 100, 178, 198, 234, 242, 250, 257, 258], "ζ = 3/8*": [54, 72, 76, 96, 122, 164, 197, 234, 235, 247, 254, 258], "ζ = 1/2": [59, 71, 90, 91, 139, 150, 208, 221, 236, 247, 252, 259]}, "(ζ, ζ, 0)": {"ζ = 0": [0, 0, 0, 67, 67, 198, 219, 235, 235, 260, 260, 263], "ζ = 1/8*": [36, 36, 61, 79, 80, 186, 205, 236, 239, 255, 257, 260], "ζ = 1/4": [60, 61, 89, 98, 121, 171, 191, 236, 241, 245, 246, 257], "ζ = 3/8*": [66, 68, 78, 85, 169, 188, 203, 236, 238, 239, 242, 246], "ζ = 1/2": [61, 67, 67, 76, 201, 201, 209, 227, 237, 238, 241, 241]}, "(0, 0, ζ)": {"ζ = 0": [0, 0, 0, 67, 67, 198, 219, 235, 235, 260, 260, 263], "ζ = 1/8*": [18, 18, 32, 68, 68, 188, 227, 235, 235, 259, 259, 263], "ζ = 1/4*": [35, 35, 62, 69, 69, 168, 234, 234, 237, 256, 256, 265], "ζ = 3/8*": [49, 49, 69, 69, 91, 146, 234, 234, 243, 252, 252, 266], "ζ = 1/2": [55, 55, 68, 68, 112, 128, 234, 234, 246, 250, 250, 267]}}, "density_of_states": {"bin_width_cm-1": 20, "percent_of_modes": [0, 1, 7, 16, 10, 2, 2, 4, 7, 4, 6, 13, 27, 1]}, "mean_frequency_cm-1": 168, "mean_frequency_by_element_cm-1": {"Sn": 136, "Ge": 179}, "debye_temperature_of_the_mean_frequency_K": 322, "widest_gap_cm-1": 0, "zero_point_energy_meV_per_atom": 31.2, "vibrational_free_energy_meV_per_atom": {"50 K": 30, "100 K": 26, "200 K": 6, "298 K": -25, "600 K": -162, "1000 K": -404}, "vibrational_entropy_J_per_K_mol_atoms": {"50 K": 4.4, "100 K": 12.4, "200 K": 25.5, "298 K": 34.6, "600 K": 51.4, "1000 K": 64.0}, "isochoric_heat_capacity_J_per_K_mol_atoms": {"50 K": 7.7, "100 K": 15.5, "200 K": 21.7, "298 K": 23.4, "600 K": 24.5, "1000 K": 24.8}, "isochoric_specific_heat_at_298_K_J_per_g_K": 0.278, "mean_on_site_force_constant_N_per_m": {"Sn": 168, "Ge": 161}, "rms_displacement_along_one_axis_at_298_K_Å": {"Sn": 0.094, "Ge": 0.093}, "rms_displacement_along_one_axis_at_0_K_Å": {"Sn": 0.038, "Ge": 0.042}, "rms_displacement_by_axis_at_298_K_Å": {"Sn": {"c": 0.092, "perpendicular to c": 0.096}, "Ge": {"c": 0.093, "perpendicular to c": 0.093}}}, "ground_state": {"method": "r²SCAN", "program": "dft", "energy_above_hull_meV_per_atom": 48, "magnetic_order": "none"}, "notes_on_the_results": {"notes": ["The zone's boundary is listed only where a wave doubles the cell. The softest mode there has 65% of its kinetic energy on Sn and 35% on Ge, and moves the atoms mostly perpendicular to c.", "The spectrum has no gap wider than 6 cm⁻¹.", "It's calculated as a metal, without LO–TO splitting, so if the real crystal has a gap, the top of each band of modes may be too low.", "The remaining notes are on the crystal's structure and ground state.", "The ground state's bands, in r²SCAN, touch or overlap only slightly, and that functional can close a real gap."]}, "run_times": {"this_property": ["r²SCAN single point (4 atoms, 1,536 k-points): 23 s on 4 vCPUs (AMD EPYC).", "r²SCAN single point, 27 runs: from 13 s (4 atoms, 1,536 k-points) to 89 s (16 atoms, 384 k-points) on 16 vCPUs (AMD EPYC), summing to 17 min.", "phonopy, phonon spectrum and thermal properties from given force constants (4 atoms): 1 s on 4 vCPUs (AMD EPYC).", "phonopy, phonon density of states from given force constants (4 atoms): 2 s on 4 vCPUs (AMD EPYC).", "phonopy, phonon dispersion from given force constants (4 atoms): 1 s on 4 vCPUs (AMD EPYC).", "Together these used 4.6 vCPU-hours."]}}